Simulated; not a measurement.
{"material": "amorphous Si₈₂Na₁₀Zr₈ oxide", "family": "silicate glasses and oxynitrides", "design": {"base": "Si", "second": "Zr", "second_percent": 8, "third": "Na", "third_percent": 10, "fourth": null, "fourth_percent": 0, "nitrogen": 0}, "nominal_atomic_percent": {"Na": 3.51, "O": 64.91, "Si": 28.77, "Zr": 2.81}, "method": "One cell of this glass, which learned potentials quenched from the melt and DFT then relaxed. One cell's values scatter about the glass's. Springs kept the hot anions from pairing. So fast a quench leaves more disorder than a real glass has, and the composition may really crystallise or unmix. VASP then calculated the cells in r²SCAN+rVV10 at one k-point, without spin. A cell counts as relaxed if no force is over 0.15 eV/Å. A learned potential proposes how the ions follow a strain or a field, and directions in which it slides are pinned. That can leave one cell's modulus a fifth too high. The moduli are Voigt's averages, an upper bound. Neighbours are counted within 1.32 times the cation's usual distance to its three nearest anions, and their means are over the cations. The mean bond length averages each kind of bond's median. The formation energy is from the elements' crystals and molecules, whose runs had their own cutoff and k-meshes, with no correction. The electrons' responses are plain r²SCAN's. The spectrum is of independent electrons on a finer mesh, with the empty bands raised by HSE06's shift. Tauc's line is fitted where α is 30,000 to 200,000 per cm, and no gap is given where it ends well below the cells' lowest transitions. The index is at 633 nm, from ε∞ in a finite field, with that spectrum's dispersion.", "check_against_measurements": {"summary": "Against measurements on dense films and bulk glasses of oxides and oxynitrides, this method's mean error, and its root-mean-square error in a change, were: density 1% low and 5% (45 cases); Young's modulus 18% low and 21% (29 cases); index 1% high and 3% (34 cases); dielectric constant κ 3% low and 37% (76 cases); Tauc gap 13% low and 23% (31 cases, and 1 with no value). Over amorphous materials of all sorts, they were 1% high and 2% for 50 bond lengths, and 1% high and 13% for 53 coordination numbers. No formation energy or thermal conductivity was compared.", "properties": {"density": {"bar": "met", "least_change_taken_as_resolved": "12%"}, "Young's modulus": {"bar": "missed, with an error in a change of 21% (23% among films), against a bar of 11% and 64% for predicting no change", "least_change_taken_as_resolved": "26%"}, "refractive index": {"bar": "missed, with an error in a change of 4.1% among films, against a bar of 3.5% and 19% for predicting no change", "least_change_taken_as_resolved": "7%"}, "dielectric constant κ": {"bar": "missed, with an error in a change of 37% (45% among films), against a bar of 15% and 90% for predicting no change", "least_change_taken_as_resolved": "45%"}, "Tauc gap": {"bar": "missed, with an error in a change of 23%, against a bar of 9% and 39% for predicting no change", "least_change_taken_as_resolved": "26%"}, "mean bond length": {"bar": "missed, with an error in a change of 2.7% among films, against a bar of 2% and 22% for predicting no change", "least_change_taken_as_resolved": "4%"}, "mean coordination number": {"bar": "missed, with an error in a change of 13% (15% among films), against a bar of 10% and 69% for predicting no change", "least_change_taken_as_resolved": "17%"}}}, "atoms_in_the_cell": {"Na": 4, "O": 66, "Si": 29, "Zr": 3}, "density_g_per_cm3": 2.338, "youngs_modulus_gpa": 54.567, "mean_coordination": 4.139, "mean_bond_length_angstrom": 1.778, "formation_energy_ev_per_atom": -2.965, "bulk_modulus_gpa": 30.164, "shear_modulus_gpa": 22.765, "failures": [], "structure_from_the_learned_potential": {"cubic_cell_side_angstrom": 11.677, "positions_angstrom": {"Na": [[8.021, 9.722, 6.226], [0.215, 8.975, 4.884], [10.442, 0.915, 5.055], [7.23, 3.185, 9.09]], "O": [[4.981, 11.31, 10.393], [11.063, 8.726, 7.684], [4.968, 3.694, 3.574], [2.042, 7.837, 10.081], [3.605, 7.107, 0.452], [6.595, 6.769, 9.3], [8.436, 8.916, 1.023], [1.9, 8.189, 3.872], [2.258, 5.86, 5.145], [5.618, 1.943, 5.449], [3.738, 1.368, 3.546], [6.356, 6.092, 3.022], [11.247, 3.684, 10.375], [9.966, 11.047, 8.509], [10.576, 8.186, 11.414], [3.294, 6.056, 2.817], [0.747, 11.116, 7.617], [5.881, 5.235, 5.394], [7.718, 11.143, 2.161], [3.767, 2.27, 1.069], [5.97, 9.801, 0.585], [5.421, 4.464, 8.295], [5.566, 1.698, 8.532], [8.924, 5.179, 7.085], [10.706, 6.04, 9.319], [5.169, 6.942, 7.224], [4.001, 6.251, 9.468], [1.246, 8.19, 0.843], [9.628, 10.592, 11.104], [0.859, 3.53, 4.45], [1.07, 1.61, 6.133], [1.588, 4.186, 6.952], [0.235, 1.861, 8.573], [0.07, 5.882, 0.046], [4.818, 4.745, 0.821], [10.103, 1.344, 10.366], [6.716, 8.791, 2.891], [9.215, 4.85, 1.986], [2.198, 6.747, 7.624], [8.367, 7.878, 7.617], [8.317, 8.496, 10.132], [3.345, 9.594, 11.515], [4.124, 11.433, 1.368], [7.775, 0.969, 4.327], [2.728, 1.363, 8.097], [7.585, 3.883, 3.75], [2.472, 4.608, 0.684], [5.947, 1.365, 2.336], [9.529, 3.016, 8.449], [10.874, 7.074, 2.118], [3.308, 2.956, 5.583], [8.343, 2.102, 1.965], [7.836, 0.294, 9.732], [10.613, 5.395, 4.099], [10.126, 2.925, 3.511], [7.983, 2.617, 6.45], [11.598, 6.214, 6.426], [7.004, 0.116, 6.776], [10.458, 3.352, 5.969], [1.549, 5.267, 9.64], [6.817, 7.644, 5.174], [4.309, 7.39, 4.777], [10.416, 10.558, 5.923], [6.473, 9.449, 8.514], [8.721, 7.093, 3.467], [3.786, 3.239, 10.362]], "Si": [[7.174, 9.697, 1.636], [9.188, 3.626, 6.957], [2.566, 8.209, 11.58], [7.145, 7.413, 3.592], [6.187, 4.716, 3.891], [3.72, 3.635, 0.235], [1.233, 0.979, 7.658], [11.559, 7.345, 0.683], [4.609, 10.555, 0.078], [5.331, 6.052, 8.572], [7.378, 8.148, 8.861], [9.844, 6.107, 2.859], [0.05, 5.221, 10.26], [10.733, 2.494, 9.432], [2.857, 6.995, 4.104], [9.239, 9.04, 11.307], [8.787, 3.457, 2.73], [5.488, 6.806, 5.675], [4.367, 1.172, 2.05], [9.409, 11.634, 9.901], [10.963, 10.319, 7.409], [7.441, 0.951, 2.709], [2.446, 6.55, 9.203], [3.548, 5.735, 1.285], [1.464, 5.806, 6.528], [7.102, 1.387, 5.803], [1.698, 3.067, 5.763], [4.424, 2.481, 4.513], [10.966, 3.893, 4.523]], "Zr": [[4.072, 2.844, 8.482], [6.227, 11.443, 8.802], [10.14, 6.87, 7.652]]}}, "structure_relaxed_by_dft": {"cubic_cell_side_angstrom": 11.667, "positions_angstrom": {"Na": [[8.072, 9.756, 6.191], [0.157, 8.77, 5.019], [10.533, 0.858, 4.967], [7.243, 3.077, 9.195]], "O": [[4.958, 11.357, 10.386], [11.042, 8.727, 7.704], [4.952, 3.69, 3.573], [2.051, 7.799, 10.089], [3.671, 7.108, 0.45], [6.61, 6.757, 9.302], [8.395, 8.866, 0.977], [1.86, 8.156, 3.879], [2.284, 5.835, 5.144], [5.594, 1.933, 5.443], [3.691, 1.383, 3.552], [6.33, 6.083, 3.011], [11.235, 3.678, 10.385], [9.915, 11.047, 8.495], [10.644, 8.263, 11.453], [3.332, 6.061, 2.821], [0.725, 11.12, 7.635], [5.86, 5.24, 5.393], [7.744, 11.117, 2.158], [3.79, 2.28, 1.072], [5.962, 9.844, 0.574], [5.447, 4.456, 8.273], [5.557, 1.706, 8.487], [8.923, 5.183, 7.056], [10.726, 6.021, 9.281], [5.179, 6.952, 7.227], [4.013, 6.226, 9.454], [1.307, 8.139, 0.883], [9.528, 10.591, 11.078], [0.841, 3.517, 4.423], [1.064, 1.611, 6.122], [1.509, 4.204, 6.93], [0.22, 1.894, 8.543], [0.069, 5.894, 0.037], [4.857, 4.742, 0.822], [10.103, 1.338, 10.356], [6.694, 8.779, 2.864], [9.184, 4.838, 1.964], [2.189, 6.726, 7.627], [8.337, 7.875, 7.553], [8.446, 8.377, 10.072], [3.356, 9.581, 11.465], [4.059, 11.422, 1.363], [7.763, 0.968, 4.323], [2.719, 1.379, 8.092], [7.572, 3.881, 3.764], [2.505, 4.624, 0.686], [5.916, 1.298, 2.359], [9.503, 3.027, 8.451], [10.869, 7.052, 2.124], [3.289, 2.98, 5.6], [8.283, 2.109, 1.939], [7.797, 0.38, 9.695], [10.565, 5.366, 4.095], [10.092, 2.894, 3.496], [7.957, 2.616, 6.447], [11.59, 6.312, 6.36], [6.986, 0.103, 6.763], [10.44, 3.338, 5.964], [1.569, 5.229, 9.645], [6.805, 7.647, 5.155], [4.29, 7.408, 4.791], [10.386, 10.532, 5.923], [6.509, 9.446, 8.597], [8.701, 7.085, 3.445], [3.824, 3.253, 10.348]], "Si": [[7.17, 9.688, 1.617], [9.163, 3.619, 6.949], [2.601, 8.186, 11.576], [7.124, 7.406, 3.572], [6.17, 4.711, 3.893], [3.749, 3.64, 0.234], [1.221, 0.992, 7.654], [11.583, 7.347, 0.707], [4.588, 10.576, 0.071], [5.351, 6.041, 8.564], [7.409, 8.123, 8.852], [9.82, 6.089, 2.846], [0.061, 5.21, 10.252], [10.713, 2.502, 9.426], [2.853, 6.988, 4.101], [9.253, 9.018, 11.286], [8.756, 3.447, 2.723], [5.48, 6.816, 5.672], [4.333, 1.161, 2.064], [9.356, 11.648, 9.88], [10.935, 10.32, 7.415], [7.428, 0.932, 2.707], [2.456, 6.517, 9.201], [3.594, 5.738, 1.29], [1.445, 5.824, 6.504], [7.084, 1.385, 5.796], [1.671, 3.079, 5.753], [4.398, 2.486, 4.52], [10.932, 3.862, 4.507]], "Zr": [[4.076, 2.86, 8.454], [6.194, 11.439, 8.775], [10.115, 6.868, 7.635]]}}, "run_times": ["melt and quench on the learned potential PET-MAD-S 1.6 (with VASP's single points, to correct its pressure), 6 runs (99 to 102 atoms): 5,955 to 6,987 s each on 4 vCPUs (AMD EPYC).", "r²SCAN+rVV10 relaxation in VASP, 6 runs (99 to 102 atoms): 425 to 2,200 s each on 16 vCPUs (AMD EPYC, Intel Xeon).", "r²SCAN response to a field in VASP, 4 runs (99 to 102 atoms): 851 to 2,695 s each on 16 vCPUs (AMD EPYC, Intel Xeon).", "r²SCAN response to a field in VASP (again, by damped steps, as the Born charges had missed their sum rule), 3 runs (99 to 102 atoms): 1,030 to 2,460 s each on 16 vCPUs (AMD EPYC, Intel Xeon).", "r²SCAN+rVV10 force constants in VASP, 4 runs (99 to 102 atoms): 1,300 to 1,603 s each on 16 vCPUs (AMD EPYC, Intel Xeon).", "r²SCAN+rVV10 elastic constants in VASP, 6 runs (99 to 102 atoms): 1,338 to 2,558 s each on 16 vCPUs (AMD EPYC, Intel Xeon).", "HSE06 levels in VASP, 4 runs (99 to 102 atoms): 145 to 246 s each on 16 vCPUs (AMD EPYC, Intel Xeon).", "r²SCAN optical spectrum in VASP, 4 runs (99 to 102 atoms): 487 to 911 s each on 16 vCPUs (AMD EPYC, Intel Xeon)."]}